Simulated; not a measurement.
{"molecule": "SiF(NMe2)3", "what": "The cross section and rate for the ionisation of tris(dimethylamino)fluorosilane by electrons, with its polarisability, in the gas", "formula": "C6H18FN3Si", "ligands": {"NMe2": "dimethylamido"}, "about": "Each species is calculated as one molecule in vacuum, in its lowest form found. Molecules are chosen to fill series, and some have never been made.", "series": ["The ions of Si(NMe2)3X, in the gas", "The ions of SiFX3, in the gas", "The ions of SiF₄₋ₙ(NMe2)ₙ, in the gas", "The ions of SiF(NMe2)ₙ, in the gas"], "method": {"structure": "The lowest form found of the neutral, a singlet, from starts that the learned potential OrbMol-v2 proposed. It was relaxed in ωB97X-D3(BJ), in PySCF.", "cross_section": "The binary-encounter-Bethe (BEB) model of Kim and Rudd (Phys. Rev. A 50, 3954), a formula with no fitted constant, on the binding and kinetic energies of Hartree–Fock orbitals from PySCF 2.15.1. Those are in def2-TZVP. The level with the largest share (99%) of the orbital that ωB97X-D3(BJ)'s ion lacks is moved to ωB97M-V's vertical ionisation energy, as is any that lies above that, and the others keep Hartree–Fock's energies, which are often too deep. The rates depend strongly on those levels, so they're rougher than the peak. It's the total over all the ions that a collision gives, but leaves out excitation followed by autoionisation. Orbitals of like energies are listed together. Atoms beyond Ne have that basis uncontracted, and SBKJC core potentials, after Huo and Kim (Chem. Phys. Lett. 319, 576). Ionisation from those cores is left out.", "on_G₀W₀'s_levels": "The same sum, on ωB97X-D3(BJ)'s orbitals in that basis, with their binding energies from PySCF's G₀W₀ (density-fitted, by analytic continuation), and with no level moved. Each estimates a band of the photoelectron spectrum, without spin–orbit coupling, though beyond about 20 eV a real band often breaks up into satellites. Levels that DFT puts deeper than 40 eV only keep DFT's energies, and are marked so. A level's make-up is Löwdin's, in the free atoms' orbitals.", "dipole_and_polarisability": "ωB97M-V without its VV10 term, in PySCF, with all electrons in x2c-TZVPPall and diffuse functions. The polarisability is the electronic part alone, from the dipole in small static fields."}, "checks_against_measurements": ["On 13 measured peak cross sections of main-group molecules (etchants, CO2 and halides of Si, Ga, Ge and Sn), BEB on Hartree–Fock's levels is off by a mean of 1.54 Å² (20.6%), and it misses the limits that were set beforehand (20% in values, 50% in their differences, and 85% of those with the right sign). Its mean signed error is -9.8%, and its largest is 3.71 Å². Its differences between related molecules are 38% off, and 10 of the 11 that are clearly not zero have the right sign. On those 13, BEB on G₀W₀'s levels is off by 22.7%, and misses the limits too. On 7 more (alcohols, oxides of nitrogen and C2H2), which are too few to judge, the two are off by 12.5% and 20.6%, or 16.1% and 19.5% with a rough value for SiMe4.", "The rates, and the cross sections away from the peak, aren't checked.", "On 240 measured photoelectron bands up to 20 eV, of 50 small closed-shell molecules with no metal (matched in order), G₀W₀ is off by a mean of 0.24 eV (1.6%) and at most 1.0 eV, which passes the limit of 3% that was set beforehand. On 58 measured first bands of closed shells, many with heavy atoms, G₀W₀ is off by a mean of 0.15 eV (1.3%) and at most 0.5 eV, which passes the limit of 3% that was set beforehand. Radicals' aren't checked.", "On 16 measured polarisabilities (of hydrides, halides, three metallocenes and OsO4), ωB97M-V is off by a mean of 0.31 Å³ (3.6%), which passes the limit of 6% that was set beforehand, as do its trends. It had no case like this one, so this counts as unchecked."], "vertical_ionisation_energy_eV": {"ωB97M-V": 8.39, "PBE0-D3(BJ)": 7.96, "r²SCAN-D4": 7.61, "B2GP-PLYP-D3(BJ)": 8.37}, "Hartree–Fock_orbitals_[binding_eV,kinetic_eV,electrons]": [[9.7, 42.0, 6, "moved to the ionisation energy"], [13.3, 38.7, 4], [13.9, 33.4, 6], [14.3, 32.6, 2], [14.6, 27.4, 6], [16.2, 34.7, 2], [16.2, 44.7, 4], [16.5, 38.8, 4], [16.7, 32.4, 2], [17.0, 43.5, 4], [18.1, 44.9, 6], [19.7, 54.8, 2], [22.8, 38.9, 4], [23.9, 34.8, 2], [25.9, 36.9, 6], [32.3, 47.4, 4], [33.0, 44.9, 2], [42.3, 102.2, 2], [306.1, 436.0, 12], [422.6, 601.8, 6], [714.4, 1013.3, 2]], "BEB_cross_section_Å²": {"10 eV": 0.825, "12 eV": 1.83, "15 eV": 3.56, "20 eV": 8.65, "30 eV": 17.1, "50 eV": 24.6, "70 eV": 26.5, "100 eV": 26.2, "200 eV": 21.2, "500 eV": 12.6, "1000 eV": 7.65}, "its_peak": {"eV": 78, "Å²": 26.7}, "BEB_rate_coefficient_for_Maxwellian_electrons_m³_per_s": {"kT = 2 eV": {"value": 9.5e-16, "with_the_methods'_highest_and_lowest_ionisation_energies": [9.5e-16, 1.6e-15]}, "kT = 3 eV": {"value": 6e-15, "with_the_methods'_highest_and_lowest_ionisation_energies": [6e-15, 8.4e-15]}, "kT = 5 eV": {"value": 3.4e-14, "with_the_methods'_highest_and_lowest_ionisation_energies": [3.4e-14, 4.2e-14]}, "kT = 10 eV": {"value": 1.7e-13, "with_the_methods'_highest_and_lowest_ionisation_energies": [1.7e-13, 1.9e-13]}}, "on_G₀W₀'s_levels": {"G₀W₀_levels_[binding_eV,kinetic_eV,electrons,make-up]": [[8.7, 43.3, 6, "70% N 2p"], [12.3, 42.7, 4, "36% N 2p, 28% C 2p"], [13.1, 34.1, 6, "53% C 2p, 34% H 1s"], [13.4, 35.7, 2, "40% C 2p, 28% H 1s"], [13.9, 28.2, 6, "59% C 2p, 38% H 1s"], [14.5, 71.7, 4, "74% F 2p"], [15.1, 37.5, 2, "47% C 2p, 27% N 2p"], [15.2, 33.1, 4, "49% C 2p, 24% N 2p"], [15.4, 40.0, 2, "42% C 2p, 21% H 1s"], [15.6, 32.2, 4, "47% C 2p, 22% N 2p"], [16.4, 50.2, 2, "40% F 2p, 24% C 2p"], [16.5, 32.0, 4, "38% C 2p, 27% N 2p"], [17.7, 41.7, 2, "26% C 2p, 22% N 2p"], [20.3, 40.1, 4, "31% H 1s, 24% C 2s"], [21.3, 35.0, 2, "24% C 2s, 23% N 2p"], [22.9, 38.1, 6, "47% C 2s, 31% H 1s"], [27.5, 48.2, 4, "45% N 2s, 24% C 2s"], [28.1, 45.5, 2, "46% N 2s, 22% C 2s"], [36.2, 102.1, 2, "86% F 2s"], [280.1, 435.5, 12, "99% C 1s", "DFT's"], [391.5, 601.3, 6, "100% N 1s", "DFT's"], [672.7, 1012.8, 2, "100% F 1s", "DFT's"]], "BEB_cross_section_Å²": {"10 eV": 0.57, "12 eV": 1.48, "15 eV": 3.73, "20 eV": 9.92, "30 eV": 19.4, "50 eV": 27.4, "70 eV": 29.3, "100 eV": 28.7, "200 eV": 23.0, "500 eV": 13.6, "1000 eV": 8.27}, "its_peak": {"eV": 76, "Å²": 29.4}, "BEB_rate_coefficient_for_Maxwellian_electrons_m³_per_s": {"kT = 2 eV": 8.3e-16, "kT = 3 eV": 6e-15, "kT = 5 eV": 3.7e-14, "kT = 10 eV": 2e-13}, "agreement": "Its first level, at 8.72 eV, is 4% above ωB97M-V's vertical ionisation energy. Its peak is 10% above that on Hartree–Fock's levels, and its rate at kT = 3 eV is 1% below theirs."}, "in_ωB97M-V": {"dipole_moment_D": 1.9, "mean_polarisability_Å³": 18.5}, "atoms_in_ωB97X-D3(BJ)_Å": "Si 0.000 0.000 0.000; F 1.087 1.162 0.271; C 1.233 -1.515 1.932; N 0.667 -1.447 0.599; C 0.543 -2.726 -0.064; H 1.310 -0.508 2.368; H 2.249 -1.952 1.912; H 0.615 -2.135 2.611; H -0.114 -3.420 0.498; H 0.116 -2.593 -1.068; H 1.528 -3.218 -0.173; C 0.869 -0.131 -2.603; N -0.249 -0.063 -1.683; C -1.542 -0.263 -2.298; H 0.782 0.637 -3.395; H 1.815 0.044 -2.070; H 0.934 -1.119 -3.100; H -1.739 0.500 -3.075; H -2.337 -0.192 -1.543; H -1.619 -1.256 -2.784; C -1.987 1.768 0.688; N -1.416 0.443 0.834; C -2.248 -0.489 1.561; H -1.296 2.424 0.138; H -2.179 2.231 1.673; H -2.947 1.743 0.135; H -1.747 -1.465 1.638; H -3.226 -0.645 1.064; H -2.453 -0.129 2.587", "run_times": ["ωB97X-D3(BJ) relaxations of a neutral species, with its vibrations, and its single points in four functionals and with spin–orbit coupling, and its ions at that structure, its Hartree–Fock orbitals and its dipole in small fields, in PySCF (29 atoms): 1,308 s on 16 vCPUs (AMD EPYC).", "ωB97X-D3(BJ) single points of a neutral and its cation, with the neutral's Hartree–Fock orbitals and G0W0 levels, in PySCF (29 atoms): 290 s on 16 vCPUs (Intel Xeon)."]}